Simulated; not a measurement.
{"formula": "ScNi2RuC", "space_group": "P4/mmm", "property": "Mössbauer parameters", "of": {"nucleus": "99Ru"}, "method": {"name": "r²SCAN", "program": "dft", "known_error": "In our tests its isomer shifts missed 11 measured ones by 0.06 mm/s on average, of a range of 1.9."}, "notes": ["The parameters are for atoms at rest. Velocities are for the γ ray of 89.4 keV. The coupling is eQVzz, for the excited level's tabulated quadrupole moment Q of +231 mb (Stone, IAEA, INDC(NDS)-0833, 2021).", "The isomer shift is against Ru metal, from the density at the nucleus by a straight line that is fitted to the measured shifts of 11 sites. Four of those are complex ions, which we calculated in salts of our own choice. We haven't compared this nucleus's calculated couplings with measured ones."], "structure": {"cell": {"a": 3.863, "c": 4.016}, "sites": [["Sc", "1a", 0, 0, 0], ["Ni", "2e", 0, 0.5, 0.5], ["Ru", "1c", 0.5, 0.5, 0], ["C", "1d", 0.5, 0.5, 0.5]], "relaxed_in": "r²SCAN", "starting_structure": "a calculated one from the Alexandria database"}, "values": {"sites": {"Ru": {"isomer_shift_mm_per_s": -0.24, "quadrupole_coupling_mm_per_s": -0.6, "Vzz_1e21_V_per_m2": -7.7, "asymmetry": 0, "Vzz_axis": "along c (towards a neighbouring C)"}}}, "ground_state": {"method": "r²SCAN", "program": "dft", "energy_above_hull_meV_per_atom": 26, "magnetic_order": "none"}, "notes_on_the_results": {"notes": ["By Löwdin's projections, Ru's d orbitals hold 7.41 electrons, and dxy + dx²−y² − (dxz + dyz)/2 − dz² is +0.63, with z along the axis of Vzz. These counts move charge from anions to cations, so they compare only between sites with like neighbours, and to about 0.03 electron. A positive imbalance makes Vzz more positive, but uneven p orbitals, which aren't counted, often outweigh it."]}, "run_times": {"this_property": ["r²SCAN single point with electric field gradients, 2 runs (5 atoms): 17 s (3,136 k-points) and 33 s (6,300 k-points) on 4 vCPUs (AMD EPYC).", "r²SCAN single point (5 atoms, 1,452 k-points): 13 s on 4 vCPUs (AMD EPYC).", "Together these used 4.2 vCPU-minutes."]}}